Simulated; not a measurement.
{"formula": "Cs3Pb2Cl7", "space_group": "I4/mmm", "property": "refractive index and optical absorption", "method": {"name": "r²SCAN+rVV10 by independent particles, moved to HSE06's gap, without excitons, local fields, phonons or spin–orbit coupling", "program": "dft", "known_error": "In our tests on 54 crystals with direct gaps over 1.2 eV, it missed the refractive index measured below the gap by 3% on average, while Abbe numbers were about a quarter too high, and absorption near the edge was often only half the measured."}, "notes": ["If p, d or f levels of Pb form a band edge, spin–orbit coupling mixes them, which can shrink the spread between polarisations.", "The onsets share the error of HSE06's gap. In our tests on ten halides of Tl or Pb, HSE06 without spin–orbit coupling missed the measured gap by 0.3 eV on average, either way.", "If this is a halide perovskite, its gap with the coupling is far too narrow: in our tests by 0.5 eV with germanium, and in static cubic cells by 1.1 to 2.1 with tin and 1.5 with lead.", "Coordinates of k are in the reciprocal axes of the conventional cell.", "The remaining notes are on the crystal's structure and ground state.", "Without spin–orbit coupling, the gap in r²SCAN+rVV10 of a halide of Tl or Pb is typically about 10% too narrow.", "With spin–orbit coupling a gap in r²SCAN+rVV10 is usually too narrow, so it needn't be nearer the real one than the gap without."], "caution": "Some of these results are doubtful; see the notes after them.", "structure": {"cell": {"a": 5.61, "c": 28.218}, "sites": [["Cs", "2a", 0, 0, 0], ["Cs", "4e", 0, 0, 0.18], ["Pb", "4e", 0, 0, 0.399], ["Cl", "2b", 0, 0, 0.5], ["Cl", "4e", 0, 0, 0.2992], ["Cl", "8g", 0, 0.5, 0.0954]], "relaxed_in": "r²SCAN+rVV10", "starting_structure": "a calculated one from the Alexandria database"}, "values": {"refractive_index_at_long_wavelengths": 1.84, "electronic_permittivity": 3.39, "refractive_index_at_589_nm": 1.92, "refractive_index_at_589_nm_by_polarisation": {"across c": 1.93, "along c": 1.88}, "birefringence_at_long_wavelengths": 0.025, "birefringence_at_589_nm": 0.05, "abbe_number": 13, "onset_of_direct_absorption_at_1_per_μm_eV": 3.1, "onset_above_band_gap_eV": 0.0, "onset_of_direct_absorption_at_10_per_μm_eV": 3.76, "direct_absorption_at_589_nm_per_μm": 0, "efficiency_of_an_ideal_solar_cell_0.5_μm_thick_by_direct_absorption_percent": 3.4}, "ground_state": {"method": "r²SCAN+rVV10", "program": "dft", "energy_above_hull_meV_per_atom": 25, "magnetic_order": "none"}, "notes_on_the_results": {"notes": ["Every transition is moved up by 0.38 eV, which makes the least direct gap 3.10 eV, as in HSE06. That is also its band gap.", "The transition across r²SCAN+rVV10's least direct gap, at the zone-boundary point k = (0.5, 0.5, 0), is allowed: its Kane energy 2|p|²/m is 3.31 eV, as a mean over polarisations (5.0 across c and 0.00 along c). Another strong transition lies only 0.06 eV higher, and isn't counted.", "Some polarisation reaches 1 per μm at 3.10 eV, and at 3.71 eV all of them do, a spread of 0.61 eV. By axis, it is first reached at 3.10 eV across c and 3.71 eV along c.", "Up to 10 eV, the mean ε₂, smoothed by 0.1 eV, has 5 peaks, of which the lowest in energy and the most prominent are 2.1 at 4.5 eV, 3.4 at 6.3 eV, 2.5 at 8.1 eV and 2.9 at 9.2 eV.", "Sunlight (AM1.5G) offers 1.3 mA/cm² above the band gap of 3.10 eV, of which a film 500 nm thick on a mirror, with no reflection at its front, absorbs 1.3. With only the radiative loss of a perfect absorber with that gap, a film's efficiency would be 3.4%.", "Spin–orbit coupling, which is left out, narrows the least direct gap by 1.03 eV, and may move the onsets by as much. The absorption at 589 nm could then be much stronger. The Abbe number would be lower, with the edge so near to blue light. A solar cell's efficiency could be far from this one."]}, "run_times": {"this_property": ["HSE06 single point with band energies (12 atoms, 25 k-points, bands at 2 k-points): 10 s on 16 vCPUs (AMD EPYC).", "r²SCAN+rVV10 single point with independent-particle optics (12 atoms, 49 k-points, 128 bands, k·p interpolation between the k-points): 42 s on 4 vCPUs (AMD EPYC).", "r²SCAN+rVV10 single point with independent-particle optics (12 atoms, 49 k-points, 1 k-point for the optics, 30 empty bands): 31 s on 4 vCPUs (AMD EPYC).", "Together these used 7.5 vCPU-minutes."]}}